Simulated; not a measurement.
{"formula": "AgIn(SO4)2", "space_group": "C2/m", "property": "electric field gradients and quadrupole couplings", "method": {"name": "r²SCAN", "program": "dft", "known_error": "In our tests on 74 crystals, 83 quadrupole couplings of various elements lay typically 10% from the measured ones, and within 25% four times in five, though small ones can be far off."}, "notes": ["The gradients are for atoms at rest. Vzz is the tensor's principal value of largest size. A coupling is the size of eQVzz/h, for the isotope's tabulated quadrupole moment Q (Stone, IAEA, INDC(NDS)-0833, 2021). A site's number counts its element's sites in the structure's order.", "Spin–orbit coupling is left out, which can move the gradients at and beside In. In our tests it moved some heavy elements' by next to nothing, and Bi's in Bi₂Se₃ by over half.", "The remaining notes are on the crystal's structure and ground state.", "r²SCAN puts Cu's and Ag's filled d levels too high, so such a compound's gap is typically 0.8 to 1.5 eV too narrow, and can close."], "caution": "Some of these results are doubtful; see the notes after them.", "structure": {"cell": {"a": 8.226, "b": 5.336, "c": 7.407, "beta": 89.82}, "sites": [["Ag", "2a", 0, 0, 0], ["In", "2c", 0, 0, 0.5], ["S", "4i", 0.359, 0, 0.2761], ["O", "4i", 0.2519, 0, 0.4375], ["O", "4i", 0.2747, 0, 0.1057], ["O", "8j", 0.0336, 0.2733, 0.711]], "relaxed_in": "r²SCAN", "starting_structure": "a calculated one, made by putting other elements into a structure from the Materials Project or the Crystallography Open Database and relaxing it with the learned potential PET-OMat"}, "values": {"sites": {"Ag": {"Vzz_1e21_V_per_m2": -5.69, "asymmetry": 0.59}, "In": {"Vzz_1e21_V_per_m2": 1.26, "asymmetry": 0.93, "Vzz_axis": "at 73° to its shortest bond (to O)", "isotope": "115In", "quadrupole_coupling_size_MHz": 23.6, "highest_NQR_line_MHz": 3.64}, "S": {"Vzz_1e21_V_per_m2": -2.99, "asymmetry": 0.17, "isotope": "33S", "quadrupole_coupling_size_MHz": 5.02, "highest_NQR_line_MHz": 2.52}, "O1": {"Vzz_1e21_V_per_m2": 15.0, "asymmetry": 0.26, "isotope": "17O", "quadrupole_coupling_size_MHz": 9.3, "highest_NQR_line_MHz": 2.75}, "O2": {"Vzz_1e21_V_per_m2": 13.2, "asymmetry": 0.19, "isotope": "17O", "quadrupole_coupling_size_MHz": 8.19, "highest_NQR_line_MHz": 2.44}, "O3": {"Vzz_1e21_V_per_m2": 14.6, "asymmetry": 0.3, "isotope": "17O", "quadrupole_coupling_size_MHz": 9.05, "highest_NQR_line_MHz": 2.67}}}, "ground_state": {"method": "r²SCAN", "program": "dft", "energy_above_hull_meV_per_atom": 4, "magnetic_order": "none"}, "notes_on_the_results": {"notes": ["By Löwdin's projections, In's p orbital along the axis of Vzz holds 0.37 electrons, and the two across it 0.37 each on average. These counts move charge from anions to cations, so they compare only between sites with like neighbours, and to about 0.03 electron. In our tests an imbalance of under 0.2 electron followed the gradient poorly.", "Where the asymmetry is near 1, Vzz's sign and axis say little."]}, "run_times": {"this_property": ["r²SCAN single point with electric field gradients (12 atoms, 240 k-points): 15 s on 4 vCPUs (AMD EPYC).", "r²SCAN single point (12 atoms, 240 k-points): 22 s on 4 vCPUs (AMD EPYC).", "Together these used 2.5 vCPU-minutes."]}}